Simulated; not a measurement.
{"material": "A free film of wurtzite (P6₃mc) AlN with (0001) faces, 7 layers of cations thick, in a 2×2 cell, at its crystal's own lattice, with 3 × (OH⁻ added on the polarisation's positive face and H⁺ added on its negative one) in the cell, doped with 1 × (1 Y for Al) in the cell", "series": ["A free film of a compound in the phase wurtzite (P6₃mc) with (0001) faces, 7 layers of cations thick, in a 2×2 cell, at its crystal's own lattice, with 3 × (OH⁻ added on the polarisation's positive face and H⁺ added on its negative one) in the cell, doped with 1 × (1 Y for the host's cation) in the cell. What changes is the compound.", "A free film of wurtzite (P6₃mc) AlN with (0001) faces, 7 layers of cations thick, in a 2×2 cell, at its crystal's own lattice, with 3 × (OH⁻ added on the polarisation's positive face and H⁺ added on its negative one) in the cell, doped with 1 × (a dopant's neutral group) in the cell. What changes is the dopant."], "method": "Plane-wave PAW DFT in VASP 6.6.1, with static nuclei and a 600 eV cutoff, on a neutral periodic film of Al27YN28H6O3 with 14 Å of vacuum and a dipole correction. It was cut from the crystal's r²SCAN+rVV10 structure (indexed on a cell of 3.102, 3.102 and 4.970 Å at 90.0°, 90.0° and 120.0°), with a face of 6.203 × 6.203 Å at 60.0°. Energies are on a 3×3 k-mesh. Levels are on a 2×2 one with Γ, which can miss a band's edge, and so are HSE06's energies, as differences from r²SCAN+rVV10's. One-shot HSE06 is HSE06's energy and levels on r²SCAN+rVV10's orbitals, without self-consistency. There is no vibrational energy, substrate or electrode. The cell has 28 cation sites, 4 in each layer, so the dopants aren't dilute. At each depth the learned potential PET-MAD, with an electrostatic term of ours, searched their sites and surroundings, from the undoped film's r²SCAN+rVV10 structure. The dopants stay in the named layers of cations, or for an anion beside them, and anything that only balances their charge may lie about a layer further. The middle is only 3 layers under a face's, so it isn't the bulk. The faces' water and hydroxyls start as in the undoped film. Their protons may move, and their O may be replaced or taken, but they weren't otherwise searched again. A vacancy is the undoped film's site that ends empty, so one at an adsorbed water's or hydroxyl's place means that this has filled the vacancy in the lattice. r²SCAN+rVV10 relaxed the lowest few, with every atom free and steps from PET-MAD, and the other functionals' values are single points on the lowest that keeps the phase, or failing that the lowest. For the solution energy the undoped film takes up 1 cation of rock-salt YN and gives off 1 cation of wurtzite AlN. By our own mark, a doped film keeps its phase if the bonds of the half of its cations that lie furthest from the dopants are, as vectors, within 0.16 Å of the undoped film's on average.", "known_errors": ["r²SCAN+rVV10's segregation energies, against 4 estimated from annealed surfaces (Y in ZrO2 and Al2O3, Ca in MgO and Mg in Al2O3): 143% off on average (our mark is 50%), and 3 are too large in size; 4 of 4 have the right sign. This missed our marks. Their trends across dopants, and the solution energies, are unchecked.", "The crystals' ionisation energies in HSE06, one-shot or self-consistent, against 9 from photoemission on oxides and GaN: 7% off on average (our mark is 10%), and 3 are too large in size; the changes between them are 71% off (mark 50%), and 24 of 27 go the right way. This missed our marks.", "A search with twice the effort, from another seed, found a lower form, by over 0.05 eV a cell, in 3 of 35 of the dopants' depths that keep their phase. The largest gain was 1.05 eV a cell, or 70% of their mean solution energy.", "With hydrogen on the faces, the levels depend on which of several nearly tied arrangements is lowest. In 33 of our first 94 watered films with several forms, those within 0.1 eV of each other differed by over 0.5 eV in the vacuum's step, and by up to 1.9 eV, or 30% of an ionisation energy.", "In PBEsol, Quantum ESPRESSO's energies for each area differ from VASP's by 1.1% on average, in 82 of our bare films.", "On average over the 39 of our bare AlN films that had both, one-shot HSE06 differs from self-consistent HSE06 by 0.2% in the energy for each area, +0.12 eV (+1.9%) in the ionisation energy and +0.01 eV (+0.3%) in the gap.", "A dopant's own empty level may be further off. One-shot gaps are wider than self-consistent ones by 10% in TiO2, 32% in CeO2, and within 5% of them in our other compounds that had both.", "A doped film often has several nearly tied forms, and which is lowest can change the vacuum's step by 1 eV, or as much as its whole size."], "doubts": ["Some of these results are doubtful; see the notes after them."], "thickness_at_the_crystal's_density_nm": 1.74, "the_polarisation's_positive_face": "top", "segregation_energy_eV_per_Y": {"about": "The film's energy with the dopants there, over that with them in its middle.", "in the top layer": {"r²SCAN+rVV10": -3.795, "r²SCAN": -3.806, "PBEsol": -3.328, "LDA": -3.305, "one-shot HSE06": -3.763, "methods_agree_on_the_sign": "yes"}, "in the bottom layer": {"r²SCAN+rVV10": -0.094, "r²SCAN": -0.134, "PBEsol": 0.006, "LDA": 0.086, "one-shot HSE06": -0.042, "methods_agree_on_the_sign": "no"}}, "about_the_edges": "Against the vacuum beside each face. The film's own edges are its last filled and first empty levels, wherever in the film they lie.", "the_undoped_film's_own_edges_eV": {"r²SCAN+rVV10": {"top": {"ionisation_energy": 5.37, "electron_affinity": 2.67}, "bottom": {"ionisation_energy": 3.49, "electron_affinity": 0.79}, "gap": 2.7}, "one-shot HSE06": {"top": {"ionisation_energy": 6.02, "electron_affinity": 2.7}, "bottom": {"ionisation_energy": 4.14, "electron_affinity": 0.82}, "gap": 3.32}}, "about_the_sites": "Coordinations are Hoppe's effective ones, with their weighted bond lengths, and charges are Bader's.", "with_the_dopants": {"in the top layer": {"search": "PET-MAD relaxed 401 starts, of which 0 left the phase, and r²SCAN+rVV10 relaxed 1. Of PET-MAD's starts, 4 came from the forms that like dopants or hosts take.", "r²SCAN+rVV10_change_in_the_bonds_far_from_them_A": 0.0, "that_change_in_each_layer_from_the_top_A": [0.73, 0.12, 0.04, 0.01, 0.0, 0.0, 0.0], "solution_energy_eV_per_Y": {"r²SCAN+rVV10": -1.108, "r²SCAN": -1.127, "PBEsol": -0.87, "LDA": -0.947, "one-shot HSE06": -1.157, "methods_agree_on_the_sign": "yes"}, "change_from_the_undoped_film_in_the_top's_vacuum_over_the_bottom's_eV": {"r²SCAN+rVV10": -0.14, "r²SCAN": -0.14, "PBEsol": -0.11, "LDA": -0.09}, "the_film's_own_edges_eV": {"r²SCAN+rVV10": {"top": {"ionisation_energy": 5.27, "electron_affinity": 2.53}, "bottom": {"ionisation_energy": 3.53, "electron_affinity": 0.79}, "gap": 2.74}, "one-shot HSE06": {"top": {"ionisation_energy": 5.9, "electron_affinity": 2.56}, "bottom": {"ionisation_energy": 4.16, "electron_affinity": 0.82}, "gap": 3.34}}, "r²SCAN+rVV10_sites": [{"what": "Y", "depth_under_the_top_layer_A": -0.4, "coordination": 5.5, "bond_A": 2.322, "bader_charge_e": 2.16}]}, "in the middle": {"search": "PET-MAD relaxed 175 starts, of which 0 left the phase, and r²SCAN+rVV10 relaxed 2. Of PET-MAD's starts, 1 came from the forms that like dopants or hosts take. The others ended +0.08 eV from this one.", "r²SCAN+rVV10_change_in_the_bonds_far_from_them_A": 0.02, "that_change_in_each_layer_from_the_top_A": [0.02, 0.05, 0.11, 0.15, 0.06, 0.01, 0.01], "solution_energy_eV_per_Y": {"r²SCAN+rVV10": 2.687, "r²SCAN": 2.679, "PBEsol": 2.458, "LDA": 2.358, "one-shot HSE06": 2.606, "methods_agree_on_the_sign": "yes"}, "change_from_the_undoped_film_in_the_top's_vacuum_over_the_bottom's_eV": {"r²SCAN+rVV10": -0.2, "r²SCAN": -0.2, "PBEsol": -0.18, "LDA": -0.17}, "the_film's_own_edges_eV": {"r²SCAN+rVV10": {"top": {"ionisation_energy": 5.38, "electron_affinity": 2.47}, "bottom": {"ionisation_energy": 3.69, "electron_affinity": 0.79}, "gap": 2.91}, "one-shot HSE06": {"top": {"ionisation_energy": 6.02, "electron_affinity": 2.5}, "bottom": {"ionisation_energy": 4.33, "electron_affinity": 0.82}, "gap": 3.51}}, "r²SCAN+rVV10_sites": [{"what": "Y", "depth_under_the_top_layer_A": 7.69, "coordination": 4.0, "bond_A": 2.134, "bader_charge_e": 1.92}]}, "in the bottom layer": {"search": "PET-MAD relaxed 352 starts, of which 0 left the phase, and r²SCAN+rVV10 relaxed 3. Of PET-MAD's starts, 4 came from the forms that like dopants or hosts take. The others ended +0.17 and +0.18 eV from this one.", "r²SCAN+rVV10_change_in_the_bonds_far_from_them_A": 0.0, "that_change_in_each_layer_from_the_top_A": [0.0, 0.0, 0.0, 0.0, 0.01, 0.05, 0.48], "solution_energy_eV_per_Y": {"r²SCAN+rVV10": 2.593, "r²SCAN": 2.545, "PBEsol": 2.465, "LDA": 2.444, "one-shot HSE06": 2.565, "methods_agree_on_the_sign": "yes"}, "change_from_the_undoped_film_in_the_top's_vacuum_over_the_bottom's_eV": {"r²SCAN+rVV10": 1.94, "r²SCAN": 1.99, "PBEsol": 1.79, "LDA": 1.73}, "the_film's_own_edges_eV": {"r²SCAN+rVV10": {"top": {"ionisation_energy": 5.37, "electron_affinity": 4.96}, "bottom": {"ionisation_energy": 1.51, "electron_affinity": 1.09}, "gap": 0.42}, "one-shot HSE06": {"top": {"ionisation_energy": 6.02, "electron_affinity": 4.86}, "bottom": {"ionisation_energy": 2.16, "electron_affinity": 1.0}, "gap": 1.16}}, "r²SCAN+rVV10_sites": [{"what": "Y", "depth_under_the_top_layer_A": 16.83, "coordination": 2.9, "bond_A": 2.107, "bader_charge_e": 1.88}]}}, "r²SCAN+rVV10_structure_with_the_dopants_in_the_top_layer": {"cell_A": [[6.203, 0.0, 0.0], [3.102, 5.372, 0.0], [0.0, 0.0, 32.9]], "fractional_positions": {"H": "0.8164 0.0424 0.7871; 0.2115 0.7711 0.7869; 0.5134 0.6518 0.7817; 0.1341 0.1876 0.2129; 0.6375 0.6842 0.2129; 0.6376 0.1878 0.2129", "N": "0.3538 0.6933 0.7666; 0.7695 0.0731 0.7570; 0.1443 0.1518 0.6986; 0.6427 0.6845 0.6985; 0.3057 0.8454 0.6229; 0.8000 0.8597 0.6226; 0.2986 0.3526 0.6221; 0.8101 0.3551 0.6212; 0.6360 0.1882 0.5465; 0.1357 0.6865 0.5465; 0.6367 0.6878 0.5462; 0.1389 0.1833 0.5460; 0.8035 0.3532 0.4706; 0.3031 0.3534 0.4705; 0.8034 0.8536 0.4705; 0.3034 0.8522 0.4703; 0.1362 0.1865 0.3948; 0.6368 0.6861 0.3948; 0.6367 0.1868 0.3948; 0.1364 0.6864 0.3941; 0.3046 0.8546 0.3187; 0.3046 0.3502 0.3187; 0.8002 0.8547 0.3187; 0.8032 0.3532 0.3187; 0.1365 0.6866 0.2446; 0.1367 0.1864 0.2440; 0.6364 0.6868 0.2440; 0.6364 0.1865 0.2440", "O": "0.9473 0.4980 0.7588; 0.1221 0.6910 0.6961; 0.6174 0.2574 0.6908", "Y": "0.3421 0.3134 0.7377", "Al": "0.8406 0.7759 0.7287; 0.8294 0.3280 0.7225; 0.3127 0.8256 0.7137; 0.1391 0.1802 0.6422; 0.6416 0.6847 0.6417; 0.1318 0.6839 0.6399; 0.6340 0.1984 0.6390; 0.3044 0.8511 0.5654; 0.8021 0.8549 0.5651; 0.3014 0.3525 0.5649; 0.8061 0.3540 0.5646; 0.1364 0.6866 0.4893; 0.6364 0.1869 0.4893; 0.6364 0.6871 0.4891; 0.1376 0.1852 0.4890; 0.8032 0.3531 0.4136; 0.8039 0.8529 0.4133; 0.3028 0.3539 0.4133; 0.3028 0.8524 0.4132; 0.1384 0.1856 0.3378; 0.6356 0.6884 0.3378; 0.6355 0.1857 0.3378; 0.1364 0.6865 0.3365; 0.8031 0.3532 0.2623; 0.2969 0.8470 0.2613; 0.2969 0.3657 0.2613; 0.8156 0.8470 0.2613"}}, "notes_on_the_results": {"doubts": ["With the host's own atoms put back, the film with the dopants in the top layer relaxes in PET-MAD to 0.31 eV over the undoped film, so its values probably include a lasting rearrangement of the host or its protons.", "With the host's own atoms put back, the film with the dopants in the bottom layer relaxes in PET-MAD to 1.76 eV over the undoped film, so its values probably include a lasting rearrangement of the host or its protons."]}, "run_times": ["a crystal's r²SCAN+rVV10 relaxation in VASP, with steps from PET-MAD, 2 runs (2 to 4 atoms): 159 to 162 s each on 8 vCPUs (AMD EPYC, Intel Xeon).", "a search of the faces with the learned potential PET-MAD, 4 runs (14 to 65 atoms): 182 to 377 s each on 16 vCPUs (AMD EPYC, Intel Xeon).", "a film's r²SCAN+rVV10 relaxation in VASP, with steps from PET-MAD, 8 runs (65 atoms): 506 to 1,247 s each on 32 vCPUs (AMD EPYC, Intel Xeon).", "a search of the dopants' sites with the learned potential PET-MAD, 10 runs (65 atoms): 124 to 596 s each on 32 vCPUs (AMD EPYC, Intel Xeon).", "a search of the dopants' sites with the learned potential PET-MAD, 3 runs (65 atoms): 21 to 93 s each on 8 vCPUs (AMD EPYC).", "a film's single points in VASP, in r²SCAN+rVV10, r²SCAN, PBEsol and the LDA, with Bader's charges by critic2, 4 runs (65 atoms): 948 to 2,480 s each on 32 vCPUs (AMD EPYC, Intel Xeon).", "a film's one-shot HSE06 single point in VASP, after one in r²SCAN+rVV10, 4 runs (65 atoms): 563 to 2,165 s each on 16 vCPUs (AMD EPYC, Intel Xeon).", "a crystal's single points in VASP, in r²SCAN+rVV10, r²SCAN, PBEsol and the LDA, with Bader's charges by critic2, 3 runs (2 to 16 atoms): 103 to 229 s each on 8 vCPUs (AMD EPYC, Intel Xeon).", "a crystal's one-shot HSE06 single point in VASP, after one in r²SCAN+rVV10, 3 runs (2 to 16 atoms): 69 to 93 s each on 8 vCPUs (AMD EPYC, Intel Xeon).", "a film's r²SCAN+rVV10 single point in VASP, as a triplet (65 atoms): 1,742 s on 32 vCPUs (AMD EPYC)."]}